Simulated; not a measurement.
{"formula": "PaCo3P", "space_group": "I4mm", "property": "electric field gradients and quadrupole couplings", "method": {"name": "r²SCAN", "program": "dft", "known_error": "In our tests on 74 crystals, 83 quadrupole couplings of various elements lay typically 10% from the measured ones, and within 25% four times in five, though small ones can be far off."}, "notes": ["The gradients are for atoms at rest. Vzz is the tensor's principal value of largest size. A coupling is the size of eQVzz/h, for the isotope's tabulated quadrupole moment Q (Stone, IAEA, INDC(NDS)-0833, 2021). A site's number counts its element's sites in the structure's order.", "Spin–orbit coupling is left out, which can move the gradients at and beside Pa. In our tests it moved some heavy elements' by next to nothing, and Bi's in Bi₂Se₃ by over half.", "The remaining notes are on the crystal's structure and ground state.", "Few compounds of Pa have been made, so a missing competing phase is likelier than usual.", "r²SCAN puts the magnetic metals Cr, Fe and Co too low in energy beside many of their compounds, so one that has been made can seem unstable, most of all where that element is among its competing phases.", "DFT can miss strong correlation in the 5f bands of protactinium, so the real states at the Fermi level may be quite different."], "caution": "Some of these results are doubtful; see the notes after them.", "values": {"sites": {"Pa": {"Vzz_1e21_V_per_m2": null}, "Co1": {"Vzz_1e21_V_per_m2": -2.15, "asymmetry": 0.0, "Vzz_axis": "along c (towards a neighbouring P)", "isotope": "59Co", "quadrupole_coupling_size_MHz": 21.8, "highest_NQR_line_MHz": 4.67}, "Co2": {"Vzz_1e21_V_per_m2": 2.18, "asymmetry": 0.92, "Vzz_axis": "at right angles to c", "isotope": "59Co", "quadrupole_coupling_size_MHz": 22.2, "highest_NQR_line_MHz": 4.32}, "P": {"Vzz_1e21_V_per_m2": -0.73, "asymmetry": 0.0}}}, "structure": {"cell": {"a": 3.748, "c": 9.618}, "sites": [["Pa", "2a", 0, 0, 0], ["Co", "2a", 0, 0, 0.4151], ["Co", "4b", 0, 0.5, 0.2594], ["P", "2a", 0, 0, 0.6423]], "relaxed_in": "r²SCAN", "starting_structure": "a calculated one from the Alexandria database"}, "ground_state": {"method": "r²SCAN", "program": "dft", "energy_above_hull_meV_per_atom": 101, "magnetic_order": "none"}, "notes_on_the_results": {"notes": ["In 10²¹ V/m², Vzz comes out as −0.56 (asymmetry 0.00) at Pa. That isn't given as a value, since the f shell may be partly filled, and this calculation can't be relied on for which of its orbitals are filled.", "By Löwdin's projections, Co1's d orbitals hold 7.86 electrons, and dxy + dx²−y² − (dxz + dyz)/2 − dz² is +0.04, with z along the axis of Vzz; Co2's d orbitals hold 7.94 electrons, and dxy + dx²−y² − (dxz + dyz)/2 − dz² is +0.06, with z along the axis of Vzz. These counts move charge from anions to cations, so they compare only between sites with like neighbours, and to about 0.03 electron. A positive imbalance makes Vzz more positive, but uneven p orbitals, which aren't counted, often outweigh it.", "At P, a coarser mesh of k-points may change the gradient by up to a quarter, or by 0.04 × 10²¹ V/m² where it is small.", "Where the asymmetry is near 1, Vzz's sign and axis say little."]}, "run_times": {"this_property": ["r²SCAN single point with electric field gradients, 2 runs (5 atoms): 1.8 min (3,087 k-points) and 3.3 min (6,561 k-points) on 4 vCPUs (Intel Xeon).", "r²SCAN single point (5 atoms, 1,568 k-points): 68 s on 4 vCPUs (Intel Xeon).", "Together these used 25 vCPU-minutes."]}}